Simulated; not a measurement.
{"material": "amorphous SiO₂/largely crystalline HfO₂ with an oxide layer of 75% Al and 25% Nb", "family": "dipole layers between amorphous silica and largely crystalline hafnia", "design": {"dopant": "Nb", "codopant": "Al", "share": 75}, "added_cations_1e14_per_cm2": {"Al": 5.44, "Nb": 1.81}, "method": "Learned potentials made this structure. NEP89 quenched the two films, and PET-MAD relaxed them, and then, with every mass set to 25 u, melted the middle of the stack at 5000 K, held it at 3200 K for 4.5 ps, cooled it to 1400 K in 9 ps and then to 100 K, and relaxed it. r²SCAN at 500 eV (PAW, Γ point, dipole correction) then relaxed it for up to 12 steps, towards 0.12 eV/Å. Atoms tagged 0 stayed where the potentials put them, and those tagged 2 moved as one body. The undoped stacks' and crystalline oxides' values were calculated beforehand in the DFT code, with the same PAW files. A threshold shift is the vacuum step of a blank, which is the same stack with a layer of HfO₂, less this stack's.", "check_against_measurements": "This method missed its check: for six elements, differences between mean shifts were 0.32 V off, where 0.25 was allowed and predicting no change gives 0.44. That supports a large change's direction, and not its size. The other quantities are unchecked. Measured with Al alone, in other stacks: +40 mV for each 10¹⁴/cm² (Suarez-Segovia et al., IEEE Electron Device Letters), and +0.12 V for 0.56 nm of its oxide (Zheng et al., IEEE Transactions on Electron Devices, 2022). No measured shift was compared for Nb.", "limits": "There is no silicon channel, gate metal or fixed charge, and the layer was put at the interface by hand. The potentials have no explicit long-range electrostatics. PET-MAD's energies favour large dipoles more than r²SCAN's do, so it probably exaggerates differences between layers. The slab's free faces can set its gap. The melt's height is fixed by an assumed volume for each oxide, which the added thickness mostly repeats.", "note": "This is one small glass. Its step scatters from glass to glass by 0.6 to 1.2 V, depending on the layer, so only the mean of many is a prediction. A state's shares are as the DFT code divides it among the atoms, and another division would give other shares.", "zero_of_the_shifts": "The blank only adds HfO₂ to HfO₂, which should shift nothing, yet its vacuum step lies 0.26 ± 0.05 V from that of the stack with no layer, for an unknown cause. So the zero of these shifts is unsure by about that much, and those from the blank were mostly more negative than the measured ones.", "threshold_shift_of_all_cells_V": {"mean": 0.291, "standard_error": 0.074, "cells": 128, "mean_from_the_stack_with_no_layer": 0.556}, "r2SCAN": {"vacuum_step_hafnia_less_silica_eV": -1.869, "slab_gap_eV": 3.482, "highest_filled_state_shares": {"Si": 0.03, "O": 0.96, "Hf": 0.01, "Al": 0.01, "Nb": 0.0}, "lowest_empty_state_shares": {"Si": 0.0, "O": 0.32, "Hf": 0.06, "Al": 0.01, "Nb": 0.61}, "threshold_shift_V": 0.389, "largest_force_left_eV_per_angstrom": 0.026, "dopants": {"Al": {"effective_coordination_number": 4.25, "oxygen_bond_angstrom": 1.807, "share_of_its_oxygens_on_Si": 0.21, "share_of_its_oxygens_on_Hf": 0.68}, "Nb": {"effective_coordination_number": 4.7, "oxygen_bond_angstrom": 1.93, "share_of_its_oxygens_on_Si": 0.18, "share_of_its_oxygens_on_Hf": 0.91}}, "Si_O_Si_bridges": 43, "oxygens_on_one_Si": 10, "O_O_bonds": 0}, "structure_from_the_learned_potentials": {"cell_angstrom": [10.5, 10.5, 29.0], "elements": "Si O Si O O O O O O Si O O Si O O O Si O O O Si O O O Si O O O O O Si O Si Si Si Si Si Si O O O O O Si Si O O O Si O O Si O Si Si O O Si O Si O O O O Si O O O O O Si O O Hf O O O O O O O O Hf Hf O Hf O O Hf O O O O O O O O O Hf Hf Hf Hf Hf Hf Hf O Hf O O O O O Hf Hf Hf Hf O O O Hf O O O Hf O O O Hf O O O O O Hf Hf O O O O Hf O Hf O O O O Al Al O Nb O O Al O O O O O Al O O O Nb Al Al O", "tags": "0010100110000100011111110000010100001110001101101101011001100100011011102112212211121121212121122212121112211112112122112222112222121221121212211111111111111111111111", "positions_angstrom": [[4.132, 8.754, 6.054], [2.688, 8.373, 5.352], [9.345, 0.551, 15.454], [7.721, 10.191, 6.415], [7.885, 8.468, 12.469], [3.812, 10.216, 6.662], [1.936, 1.716, 6.172], [4.106, 2.85, 10.286], [3.953, 8.929, 12.546], [5.612, 3.394, 6.766], [0.353, 2.418, 8.262], [10.269, 0.332, 6.768], [8.254, 7.881, 8.589], [9.528, 2.928, 10.448], [8.756, 3.938, 8.024], [3.432, 5.638, 8.472], [9.342, 2.672, 8.856], [1.649, 2.852, 10.485], [3.854, 8.492, 15.69], [6.558, 2.637, 10.959], [3.692, 7.542, 11.77], [5.73, 5.027, 10.329], [7.081, 2.393, 13.733], [1.206, 6.738, 10.036], [0.407, 1.832, 6.724], [3.043, 1.366, 8.442], [9.001, 9.326, 8.572], [4.945, 4.82, 6.342], [0.233, 7.231, 5.674], [1.123, 9.068, 11.699], [9.237, 6.753, 6.112], [3.561, 7.656, 10.137], [8.638, 3.799, 6.398], [2.546, 6.866, 9.097], [3.883, 5.871, 6.917], [1.753, 7.31, 6.199], [0.974, 7.426, 11.512], [6.057, 2.649, 12.53], [2.696, 0.49, 10.747], [9.83, 2.774, 5.897], [2.514, 5.866, 6.022], [5.71, 3.415, 8.37], [9.525, 1.984, 14.583], [1.65, 0.093, 11.919], [7.04, 8.724, 6.196], [7.522, 5.889, 12.121], [1.02, 5.257, 15.708], [8.46, 1.379, 8.378], [5.548, 3.464, 9.949], [0.314, 1.03, 11.804], [4.424, 7.41, 6.942], [8.393, 7.202, 11.664], [5.634, 8.903, 5.392], [5.979, 5.462, 11.873], [0.331, 2.603, 11.39], [9.16, 6.843, 7.735], [8.917, 5.226, 5.684], [2.861, 1.896, 9.958], [8.089, 7.359, 10.076], [3.354, 1.25, 6.873], [6.888, 8.104, 7.718], [9.996, 6.946, 11.947], [7.098, 3.296, 6.101], [4.581, 2.198, 6.362], [8.854, 0.055, 7.528], [4.852, 1.553, 12.595], [6.015, 8.04, 14.53], [1.863, 7.658, 7.819], [4.933, 6.623, 12.22], [2.281, 6.893, 12.342], [3.779, 1.35, 13.784], [8.114, 7.74, 5.449], [9.121, 1.372, 23.594], [6.841, 1.249, 18.148], [6.362, 4.453, 16.153], [6.312, 1.37, 23.644], [9.122, 4.875, 23.591], [7.933, 8.12, 19.893], [1.382, 3.121, 21.832], [3.878, 8.371, 23.595], [2.839, 8.3, 20.018], [2.71, 9.83, 17.795], [9.651, 6.2, 16.173], [10.416, 10.119, 23.22], [5.958, 1.952, 16.447], [6.643, 5.089, 18.17], [3.872, 1.377, 23.59], [0.118, 7.192, 17.622], [7.75, 1.372, 22.121], [2.996, 4.935, 20.058], [3.914, 6.62, 21.635], [0.435, 3.51, 12.77], [9.128, 8.373, 23.594], [2.717, 6.735, 18.09], [5.33, 9.934, 17.703], [3.87, 4.875, 23.595], [6.311, 4.87, 23.645], [3.907, 3.128, 21.635], [7.594, 2.894, 15.56], [5.166, 6.621, 23.221], [9.238, 9.882, 19.573], [2.501, 4.872, 22.119], [9.311, 3.24, 19.469], [1.446, 8.371, 18.522], [4.015, 10.326, 19.486], [6.632, 3.122, 21.831], [10.419, 6.621, 23.216], [0.241, 2.361, 18.459], [0.355, 10.212, 18.545], [2.655, 1.364, 19.908], [2.792, 3.87, 17.568], [9.158, 3.12, 21.637], [9.462, 6.469, 19.515], [4.441, 3.388, 16.32], [7.749, 4.872, 22.12], [3.604, 3.154, 19.412], [9.161, 10.12, 21.637], [1.063, 4.872, 23.642], [5.177, 3.722, 18.393], [1.366, 1.172, 17.384], [1.062, 1.37, 23.648], [6.319, 8.373, 23.646], [6.636, 10.12, 21.828], [5.162, 3.122, 23.218], [8.413, 1.272, 16.613], [8.281, 1.289, 19.869], [6.637, 6.623, 21.834], [5.169, 10.12, 23.219], [1.386, 10.122, 21.832], [3.912, 10.118, 21.638], [6.172, 7.213, 17.067], [9.162, 6.623, 21.634], [3.459, 1.451, 17.036], [2.505, 8.373, 22.121], [2.498, 1.372, 22.121], [5.288, 1.378, 19.493], [5.335, 8.837, 19.96], [1.388, 6.623, 21.826], [7.728, 9.832, 18.197], [10.412, 3.12, 23.221], [10.499, 4.854, 19.534], [7.754, 8.372, 22.122], [1.069, 8.37, 23.644], [0.003, 8.208, 19.97], [8.433, 9.988, 14.732], [2.379, 0.66, 13.296], [4.972, 7.083, 15.802], [4.602, 9.032, 14.125], [9.144, 4.317, 15.463], [6.407, 8.34, 18.603], [7.788, 3.212, 18.083], [5.577, 4.194, 12.796], [3.996, 10.212, 16.516], [3.712, 2.74, 14.582], [8.8, 7.285, 14.92], [7.886, 4.956, 19.978], [5.453, 6.417, 19.227], [3.989, 5.58, 15.925], [3.72, 6.58, 19.719], [4.447, 0.188, 14.777], [8.397, 6.086, 17.755], [1.302, 2.513, 15.72], [0.273, 3.508, 14.69], [2.448, 5.479, 16.86], [7.767, 8.48, 14.195], [0.303, 0.147, 15.994]]}, "structure_after_r2SCAN": {"cell_angstrom": [10.5, 10.5, 29.0], "elements": "Si O Si O O O O O O Si O O Si O O O Si O O O Si O O O Si O O O O O Si O Si Si Si Si Si Si O O O O O Si Si O O O Si O O Si O Si Si O O Si O Si O O O O Si O O O O O Si O O Hf O O O O O O O O Hf Hf O Hf O O Hf O O O O O O O O O Hf Hf Hf Hf Hf Hf Hf O Hf O O O O O Hf Hf Hf Hf O O O Hf O O O Hf O O O Hf O O O O O Hf Hf O O O O Hf O Hf O O O O Al Al O Nb O O Al O O O O O Al O O O Nb Al Al O", "tags": "0010100110000100011111110000010100001110001101101101011001100100011011102112212211121121212121122212121112211112112122112222112222121221121212211111111111111111111111", "positions_angstrom": [[4.132, 8.754, 6.054], [2.688, 8.373, 5.352], [9.195, 0.208, 15.528], [7.721, 10.191, 6.415], [7.808, 8.288, 12.513], [3.812, 10.216, 6.662], [1.936, 1.716, 6.172], [4.071, 2.768, 10.304], [3.91, 8.766, 12.578], [5.612, 3.394, 6.766], [0.353, 2.418, 8.262], [10.269, 0.332, 6.768], [8.254, 7.881, 8.589], [9.5, 2.894, 10.453], [8.756, 3.938, 8.024], [3.432, 5.638, 8.472], [9.342, 2.672, 8.856], [1.618, 2.757, 10.55], [3.734, 8.193, 15.686], [6.493, 2.482, 10.96], [3.64, 7.397, 11.785], [5.696, 4.904, 10.357], [6.968, 2.14, 13.743], [1.193, 6.648, 9.994], [0.407, 1.832, 6.724], [3.043, 1.366, 8.442], [9.001, 9.326, 8.572], [4.945, 4.82, 6.342], [0.233, 7.231, 5.674], [1.06, 8.932, 11.635], [9.237, 6.753, 6.112], [3.542, 7.613, 10.167], [8.638, 3.799, 6.398], [2.546, 6.866, 9.097], [3.883, 5.871, 6.917], [1.753, 7.31, 6.199], [0.917, 7.297, 11.47], [5.973, 2.461, 12.527], [2.632, 0.381, 10.698], [9.83, 2.774, 5.897], [2.514, 5.866, 6.022], [5.71, 3.415, 8.37], [9.398, 1.614, 14.621], [1.564, -0.044, 11.84], [7.04, 8.724, 6.196], [7.472, 5.752, 12.096], [0.852, 4.91, 15.76], [8.46, 1.379, 8.378], [5.517, 3.356, 9.947], [0.223, 0.878, 11.701], [4.424, 7.41, 6.942], [8.335, 7.076, 11.642], [5.634, 8.903, 5.392], [5.927, 5.307, 11.9], [0.269, 2.473, 11.395], [9.16, 6.843, 7.735], [8.917, 5.226, 5.684], [2.824, 1.821, 9.97], [8.051, 7.332, 10.066], [3.354, 1.25, 6.873], [6.888, 8.104, 7.718], [9.94, 6.815, 11.894], [7.098, 3.296, 6.101], [4.581, 2.198, 6.362], [8.854, 0.055, 7.528], [4.76, 1.366, 12.603], [5.899, 7.725, 14.552], [1.863, 7.658, 7.819], [4.842, 6.434, 12.248], [2.211, 6.763, 12.322], [3.676, 1.103, 13.77], [8.114, 7.74, 5.449], [8.876, 1.003, 23.609], [6.642, 0.912, 18.173], [6.182, 4.1, 16.184], [6.068, 1.001, 23.659], [8.877, 4.505, 23.607], [7.704, 7.761, 19.897], [1.138, 2.752, 21.848], [3.633, 8.002, 23.61], [2.6, 7.934, 20.039], [2.51, 9.476, 17.8], [9.485, 5.842, 16.186], [10.172, 9.75, 23.236], [5.793, 1.603, 16.465], [6.442, 4.742, 18.195], [3.628, 1.008, 23.605], [-0.115, 6.875, 17.643], [7.505, 1.002, 22.136], [2.788, 4.574, 20.076], [3.669, 6.251, 21.65], [0.324, 3.265, 12.839], [8.883, 8.004, 23.61], [2.484, 6.385, 18.114], [5.123, 9.584, 17.726], [3.625, 4.505, 23.611], [6.066, 4.501, 23.66], [3.662, 2.759, 21.65], [7.442, 2.556, 15.6], [4.922, 6.252, 23.236], [9.022, 9.524, 19.597], [2.256, 4.503, 22.134], [9.088, 2.884, 19.494], [1.215, 8.037, 18.546], [3.804, 9.978, 19.499], [6.388, 2.752, 21.847], [10.174, 6.252, 23.232], [0.011, 2.043, 18.461], [0.164, 9.892, 18.633], [2.424, 1.008, 19.903], [2.626, 3.534, 17.595], [8.914, 2.751, 21.653], [9.243, 6.111, 19.529], [4.28, 3.044, 16.358], [7.504, 4.502, 22.136], [3.409, 2.8, 19.432], [8.916, 9.751, 21.652], [0.818, 4.503, 23.657], [5.007, 3.347, 18.445], [1.192, 0.842, 17.461], [0.817, 1.001, 23.663], [6.074, 8.004, 23.662], [6.391, 9.751, 21.844], [4.917, 2.752, 23.234], [8.256, 0.944, 16.668], [8.066, 0.936, 19.895], [6.392, 6.254, 21.849], [4.924, 9.75, 23.234], [1.141, 9.753, 21.848], [3.667, 9.749, 21.653], [6.016, 6.886, 17.072], [8.917, 6.254, 21.65], [3.3, 1.113, 17.09], [2.26, 8.003, 22.136], [2.254, 1.003, 22.137], [5.079, 1.011, 19.532], [5.1, 8.475, 19.98], [1.144, 6.254, 21.842], [7.52, 9.491, 18.222], [10.168, 2.751, 23.236], [10.271, 4.503, 19.628], [7.509, 8.002, 22.137], [0.824, 8.001, 23.659], [-0.221, 7.851, 19.998], [8.269, 9.633, 14.849], [2.267, 0.471, 13.245], [4.824, 6.758, 15.794], [4.522, 8.772, 14.164], [8.997, 3.947, 15.518], [6.178, 8.007, 18.609], [7.591, 2.86, 18.1], [5.549, 4.021, 12.815], [3.802, 9.896, 16.525], [3.575, 2.471, 14.601], [8.66, 6.915, 14.908], [7.647, 4.602, 19.995], [5.206, 6.082, 19.202], [3.829, 5.269, 15.965], [3.483, 6.227, 19.728], [4.282, -0.076, 14.791], [8.226, 5.661, 17.754], [1.164, 2.15, 15.773], [0.127, 3.142, 14.746], [2.283, 5.136, 16.877], [7.648, 8.149, 14.225], [0.143, -0.212, 16.085]]}, "run_times": ["melt and quench of 2 cells with the learned potential PET-MAD, 64 runs (166 atoms): 2,433 to 7,485 s each on 4 vCPUs (AMD EPYC, Intel Xeon).", "r²SCAN relaxation, 128 runs (166 atoms): 93 to 1,123 s each on 16 vCPUs (AMD EPYC, Intel Xeon).", "HSE06 single point, 4 runs (166 atoms): 483 to 681 s each on 16 vCPUs (AMD EPYC)."]}